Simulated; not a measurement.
{"formula": "C2H10N2S4W", "space_group": "P2_12_12_1", "property": "Bader charges", "method": {"name": "r²SCAN+rVV10, with Bader's analysis of the density", "program": "our DFT code", "known_error": "In our tests on over 100 crystals, our DFT code's and VASP's mean charges of an element differed by 0.01 e in the median, and by about 0.3 e at most, in perchlorates, where our DFT code's match a calculation with all the electrons."}, "notes": ["Sites are numbered by element in the order of the structure's list, and are given only where an element's atoms differ by 0.05 e or more.", "A Bader charge is not an oxidation state: in a salt it's usually smaller, and in an alloy it also counts how the atoms share the space.", "Our own script averages the atoms' charges, and gives any maximum of the density on a bond between two like atoms of a non-metal or metalloid to those atoms.", "The values leave out spin–orbit coupling.", "The remaining notes are on the crystal's structure and ground state.", "In a crystal of molecules, the gap in r²SCAN+rVV10 was typically 35 to 45% narrower than by G₀W₀ in our tests."], "structure": {"cell": {"a": 8.625, "b": 9.264, "c": 11.662}, "sites": [["N", "4a", 0.0671, 0.0582, 0.1648], ["N", "4a", 0.0733, 0.9593, 0.6325], ["H", "4a", 0.0304, 0.5633, 0.2843], ["H", "4a", 0.0186, 0.491, 0.9185], ["H", "4a", 0.0342, 0.0272, 0.0828], ["H", "4a", 0.0323, 0.9328, 0.7132], ["H", "4a", 0.1133, 0.1608, 0.1619], ["H", "4a", 0.1201, 0.8686, 0.5939], ["H", "4a", 0.1132, 0.8546, 0.2322], ["H", "4a", 0.124, 0.1727, 0.6754], ["H", "4a", 0.2141, 0.9979, 0.2994], ["H", "4a", 0.2228, 0.1083, 0.5537], ["W", "4a", 0.228, 0.5487, 0.6036], ["C", "4a", 0.1776, 0.9538, 0.2171], ["C", "4a", 0.1864, 0.0803, 0.6405], ["S", "4a", 0.0028, 0.4379, 0.5936], ["S", "4a", 0.0873, 0.6122, 0.0853], ["S", "4a", 0.2465, 0.7108, 0.4664], ["S", "4a", 0.2501, 0.6549, 0.7705]], "relaxed_in": "r²SCAN+rVV10", "starting_structure": "a measured one from the Crystallography Open Database"}, "values": {"mean_charges_e": {"N": -1.13, "H": 0.32, "W": 1.82, "C": 0.29, "S": -0.83}, "charges_of_unlike_sites_e": {"H1": 0.48, "H2": 0.48, "H3": 0.48, "H4": 0.47, "H5": 0.46, "H6": 0.46, "H7": 0.09, "H8": 0.1, "H9": 0.09, "H10": 0.09}, "mean_basin_volumes_Å3": {"N": 12.4, "H": 4.1, "W": 15.2, "C": 7.9, "S": 34.0}}, "ground_state": {"method": "r²SCAN+rVV10", "program": "our DFT code", "energy_above_hull_meV_per_atom": 51, "magnetic_order": "none"}, "run_times": {"this_property": ["Our DFT code, r²SCAN+rVV10 single point with Bader charges (76 atoms, 54 k-points): 61 s on 16 vCPUs (Intel Xeon)."]}}